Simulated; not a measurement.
{"formula": "Rb3AuO", "space_group": "P6_3/mmc", "property": "band gap", "method": {"name": "HSE06, without phonons or spin–orbit coupling, but for the values that name the coupling", "program": "dft", "known_error": "In our tests on 150 semiconductors to which it gave 1 to 4 eV, HSE06 missed the measured gap by 0.3 eV on average, and was up to about 1 eV too narrow in ionic ones."}, "notes": ["HSE06's band edges were sought on its k-mesh, at points where the ground state's bands lie at or near their edges, and where its own levels pointed to a narrower gap. So a place that symmetry doesn't fix is usually taken from those bands, and is only rough.", "The change that spin–orbit coupling makes to the gap is from HSE06 made self-consistent with it.", "In our tests on 16 gaps under 4 eV, HSE06 with the coupling was 0.2 eV narrower than measured on average, and it can be 1 eV narrower in an ionic crystal.", "Coordinates of k are in the reciprocal axes of the conventional cell."], "caution": "The crystal's structure or ground state is in some doubt; see the notes after the results.", "structure": {"cell": {"a": 7.314, "c": 6.806}, "sites": [["Rb", "6h", 0.8399, 0.6798, 0.25], ["Au", "2c", "1/3", "2/3", 0.25], ["O", "2a", 0, 0, 0]], "relaxed_in": "r²SCAN+rVV10", "starting_structure": "a calculated one from the Alexandria database"}, "values": {"band_gap_eV": 1.94, "gap_type": "indirect", "valence_top_at": "K", "conduction_bottom_at": "near k = (0.5, 0, 0.33)", "least_direct_gap_eV": 2.03, "least_direct_gap_at": "K", "band_gap_with_spin_orbit_eV": 1.88, "least_direct_gap_with_spin_orbit_eV": 1.96}, "ground_state": {"method": "r²SCAN+rVV10", "program": "dft", "energy_above_hull_meV_per_atom": 19, "band_gap_eV": 1.17, "band_gap_with_spin_orbit_eV": 1.1, "magnetic_order": "none"}, "notes_on_the_results": {"notes": ["The remaining notes are on the crystal's structure and ground state.", "Another structure of this formula, one built by analogy with a form of Rb₃OCl, in space group Pnma, lies 11 meV per atom below the crystal."]}, "run_times": {"this_property": ["HSE06 single point with band energies, 2 runs (10 atoms): 13 s (3×3×3 k-mesh, bands at 1 k-point) and 35 s (4×4×4 k-mesh, bands at 4 k-points) on 16 vCPUs (Intel Xeon).", "HSE06+SOC single point with band energies (10 atoms, 3×3×3 k-mesh, bands at 1 k-point): 1.7 min on 16 vCPUs (Intel Xeon).", "Together these used 40 vCPU-minutes."]}}